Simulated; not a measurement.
{"material": "amorphous Sn₅₁Zn₃₅In₁₄ oxide", "nominal_atomic_percent": {"In": 5.43, "O": 61.24, "Sn": 19.77, "Zn": 13.57}, "how_its_cells_were_made": "The learned potential PET-MAD-S 1.6 cooled 6 melts of about 102 atoms (starting temperature 3300 to 3700 K) at 73 to 82 K/ps, with its pressure corrected to DFT's, to 45% of their starting temperature, and then to 300 K in a few ps. VASP, in r²SCAN+rVV10 without spin, then relaxed each glass's atoms and volume at 0 K. Springs kept the hot anions from pairing. So fast a quench leaves more disorder than a real glass has, and the composition may really crystallise or unmix.", "cell": "Number 6 of 6. One cell's values scatter about the glass's.", "atoms_in_the_cell": {"In": 6, "O": 62, "Sn": 20, "Zn": 13}, "structure": {"method": "A learned potential's quench, last relaxed in r²SCAN+rVV10 by our DFT code.", "cubic_cell_side_angstrom": 10.867, "positions_angstrom": {"In": [[2.69, 6.79, 9.77], [1.88, 1.52, 5.98], [6.13, 1.37, 7.51], [3.6, 4.63, 7.31], [6.81, 8.97, 4.43], [1.44, 9.62, 3.96]], "O": [[4.63, 8.3, 8.94], [6.22, 1.24, 1.72], [7.56, 9.21, 10.62], [8.54, 8.42, 5.45], [9.07, 2.11, 9.15], [0.69, 6.37, 10.25], [9.92, 4.2, 7.72], [7.81, 9.17, 2.62], [7.81, 2.62, 6.67], [7.51, 7.85, 8.29], [0.33, 6.27, 5.32], [2.26, 10.25, 2.05], [6.49, 0.39, 5.56], [3.49, 2.45, 10.55], [10.2, 4.28, 3.86], [9.23, 10.07, 8.49], [4.39, 5.5, 9.2], [2.97, 7.73, 6.5], [5.93, 6.96, 3.98], [7.32, 5.18, 8.27], [7.9, 3.81, 2.64], [8.86, 1.34, 3.36], [9.43, 0.69, 6.05], [5.17, 8.88, 5.77], [0.46, 5.72, 1.99], [0.18, 2.86, 5.67], [5.34, 6.06, 6.74], [1.79, 8.47, 8.56], [9.19, 7.18, 0.28], [5.19, 4.61, 2.38], [1.86, 5.71, 7.9], [8.72, 1.09, 0.61], [3.37, 5.22, 5.1], [0.34, 8.91, 5.74], [5.91, 3.89, 4.73], [1.01, 0.84, 4.12], [3.11, 8.04, 3.63], [5.11, 10.11, 3.39], [2.46, 8.17, 0.57], [8.24, 6.38, 2.55], [10.06, 7.23, 7.89], [6.08, 3.26, 10.72], [6.24, 0.6, 9.45], [10.85, 9.16, 10.75], [2.62, 2.84, 7.51], [9.1, 4.0, 0.18], [5.4, 8.07, 1.2], [0.94, 0.97, 10.73], [8.03, 5.43, 5.47], [0.9, 3.42, 10.06], [6.48, 6.21, 10.75], [2.65, 10.35, 5.69], [10.86, 2.95, 1.8], [2.25, 3.81, 3.03], [3.12, 5.38, 0.57], [3.77, 1.92, 4.79], [0.1, 8.36, 2.84], [0.71, 1.16, 7.83], [2.77, 10.78, 9.2], [4.28, 10.39, 0.4], [5.27, 3.27, 7.43], [4.42, 0.23, 7.22]], "Sn": [[5.97, 6.69, 8.7], [3.37, 9.44, 7.67], [10.26, 2.22, 0.01], [9.9, 2.15, 7.29], [1.83, 10.06, 0.0], [6.69, 4.34, 6.57], [6.87, 5.25, 3.57], [7.4, 7.74, 1.19], [10.59, 2.25, 3.71], [4.98, 4.86, 0.31], [0.34, 7.51, 1.01], [3.95, 9.09, 2.06], [9.23, 8.35, 9.46], [9.55, 4.79, 2.0], [4.04, 3.7, 3.87], [4.55, 0.02, 5.14], [2.08, 1.89, 9.2], [4.26, 7.16, 5.12], [1.02, 7.38, 6.96], [5.09, 1.38, 0.11]], "Zn": [[10.02, 4.75, 5.8], [8.39, 6.98, 6.78], [7.43, 2.68, 1.21], [7.95, 1.41, 4.99], [1.25, 5.26, 3.9], [7.87, 0.12, 2.09], [0.33, 4.99, 8.95], [5.62, 9.38, 10.24], [1.74, 4.13, 1.09], [8.43, 4.08, 9.27], [9.65, 9.78, 6.6], [8.19, 0.26, 9.76], [10.03, 7.77, 4.38]]}}, "density": {"method": "The volume that VASP's r²SCAN+rVV10 gave after the learned potential's quench.", "known_error": "It was 4% from the measured density (root mean square) in 45 oxide glasses and dense films.", "g_per_cm3": 6.35}, "thermal_conductivity": {"method": "Calculated by the harmonic theory of Allen and Feldman, in r²SCAN+rVV10 without spin, by our plane-wave PAW DFT code. That relaxed the cell's atoms again at its volume, to 0.003 eV/Å, and found its force constants by perturbation theory, at 500 eV and Γ. They were interpolated to 4×4×4 wavevectors, with the long-ranged forces of the Born charges. A mode's diffusivity sums its couplings to the others by the heat flux, and we gave that sum's delta function a Gaussian's standard deviation of 1 meV, which is four spacings of the lower half of the modes. The modes have Bose–Einstein statistics, and the structure is frozen at every temperature. Anharmonicity, the long free paths of sound waves, any electrons' heat and a film's interfaces are left out.", "known_error": "It usually reads low, and it failed its check on films. For about 55 bulk oxide glasses at room temperature, it gave a median 0.8 of the measured value, and 0.65 to 1.1 for eight in ten. About a quarter of those were measured as diffusivities, which we multiplied by our own heat capacities. For 19 oxide and nitride films the median was 0.8 too, but that range was 0.5 to 1.6, and it predicted the changes between one laboratory's films no better than assuming none. In–Zn and In–Ga–Zn oxides read 0.45 to 0.75, and no oxide of Hf or Zr could be checked. Other temperatures are nearly unchecked, and the cold values can be much lower still, as Si₃N₄'s was at 100 K.", "at_300_k_w_per_m_k": 0.786, "along_x_y_and_z_at_300_k_w_per_m_k": [0.791, 0.725, 0.842], "by_temperature_w_per_m_k": {"100 K": 0.426, "150 K": 0.568, "200 K": 0.668, "250 K": 0.738, "300 K": 0.786, "400 K": 0.845, "500 K": 0.877, "600 K": 0.896}}, "dielectric_response": {"method": "Perturbation theory in r²SCAN+rVV10 by our DFT code, on a shifted 2×2×2 mesh, with the ions' part from the harmonic modes at Γ. One soft mode can dominate that part in a cell.", "known_error": "These weren't themselves checked against measurements. In 356 oxide cells both constants were a median 2% above those of a method in VASP, whose static constant erred by about 25% against measured oxides. That one was 1.6 to 1.8 times too high for five of nine films with much La or Zr, and only 0.4 to 0.6 of the four highest measured constants, those of Nb₂O₅, SrTa₂O₆, LaLuO₃ and a bismuth borate.", "electronic_dielectric_constant": 4.27, "static_dielectric_constant": 13.1, "mean_born_charges_e": {"In": 3.33, "O": -2.08, "Sn": 4.02, "Zn": 2.2}}, "run_times": ["r²SCAN+rVV10 relaxation, perturbation theory with a field and Allen–Feldman sums in our DFT code (101 atoms): 773 s on 16 vCPUs (AMD EPYC)."]}